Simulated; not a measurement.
{"formula": "Y4CoCu3", "space_group": "Pmm2", "property": "Bader charges", "method": {"name": "r²SCAN, with Bader's analysis of the density", "program": "our DFT code", "known_error": "In our tests on over 100 crystals, our DFT code's and VASP's mean charges of an element differed by 0.01 e in the median, and by about 0.3 e at most, in perchlorates, where our DFT code's match a calculation with all the electrons."}, "notes": ["A Bader charge is not an oxidation state: in a salt it's usually smaller, and in an alloy it also counts how the atoms share the space.", "Our own script averages the atoms' charges, and gives any maximum of the density on a bond between two like atoms of a non-metal or metalloid to those atoms.", "Electrons between the atoms, as in an electride, count as an atom's unless the density has a maximum there.", "The remaining notes are on the crystal's structure and ground state.", "r²SCAN puts the magnetic metals Cr, Fe and Co too low in energy beside many of their compounds, so one that has been made can seem unstable, most of all where that element is among its competing phases.", "r²SCAN can give a metal moments that are too large, or that the real one lacks, and can choose the wrong order."], "caution": "The crystal's structure or ground state is in some doubt; see the notes after the results.", "structure": {"cell": {"a": 3.726, "b": 4.435, "c": 10.272}, "sites": [["Y", "1a", 0, 0, 0], ["Y", "1b", 0, 0.5, 0.2871], ["Y", "1c", 0.5, 0, 0.5124], ["Y", "1d", 0.5, 0.5, 0.7854], ["Co", "1a", 0, 0, 0.7197], ["Cu", "1b", 0, 0.5, 0.5766], ["Cu", "1c", 0.5, 0, 0.2148], ["Cu", "1d", 0.5, 0.5, 0.0781]], "relaxed_in": "r²SCAN", "starting_structure": "a calculated one from the Alexandria database"}, "values": {"mean_charges_e": {"Y": 1.47, "Co": -1.57, "Cu": -1.43}, "mean_basin_volumes_Å3": {"Y": 17.7, "Co": 25.2, "Cu": 24.6}}, "ground_state": {"method": "r²SCAN", "program": "our DFT code", "energy_above_hull_meV_per_atom": 28, "magnetic_order": "ferromagnetic", "kind_of_order_is_decided_in_this_method": false}, "notes_on_the_results": {"notes": ["The remaining notes are on the crystal's structure and ground state.", "The magnetic order is undecided, since the lowest states are too close to rank with confidence."]}, "run_times": {"this_property": ["Our DFT code, r²SCAN single point with Bader charges (8 atoms, 528 k-points, spin-polarised): 66 s on 16 vCPUs (AMD EPYC)."]}}